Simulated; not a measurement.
{"formula": "MgFePd14", "space_group": "P4/mmm", "property": "band gap", "method": {"name": "HSE06, without phonons or spin–orbit coupling", "program": "dft", "known_error": "In our tests HSE06 closed several narrow gaps, of up to 0.3 eV, and an optical one of 0.75 eV. A zero can also be false where the real crystal has a lower symmetry."}, "notes": ["The remaining notes are on the crystal's structure and ground state.", "r²SCAN puts the magnetic metals Cr, Fe and Co too low in energy beside many of their compounds, so one that has been made can seem unstable, most of all where that element is among its competing phases.", "r²SCAN can give a metal moments that are too large, or that the real one lacks, and can choose the wrong order."], "values": {"band_gap_eV": 0.0}, "structure": {"cell": {"a": 5.524, "c": 7.782}, "sites": [["Mg", "1a", 0, 0, 0], ["Fe", "1c", 0.5, 0.5, 0], ["Pd", "1b", 0, 0, 0.5], ["Pd", "1d", 0.5, 0.5, 0.5], ["Pd", "2e", 0, 0.5, 0.5], ["Pd", "2f", 0, 0.5, 0], ["Pd", "8r", 0.2524, 0.2524, 0.2448]], "relaxed_in": "r²SCAN", "starting_structure": "a calculated one from the Alexandria database"}, "ground_state": {"method": "r²SCAN", "program": "dft", "energy_above_hull_meV_per_atom": 16, "band_gap_eV": 0.0, "magnetic_order": "ferromagnetic"}, "notes_on_the_results": {"notes": ["Neither spin has a gap at the Fermi level in HSE06."]}, "run_times": {"this_property": ["HSE06 single point with band energies (16 atoms, 64 k-points, bands at 5 k-points, spin-polarised): 91 s on 16 vCPUs (AMD EPYC).", "HSE06 single point (16 atoms, 64 k-points, spin-polarised): 2.9 min on 16 vCPUs (Intel Xeon).", "Together these used 70 vCPU-minutes."]}}